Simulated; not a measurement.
{"formula": "Ce2CuScS5", "space_group": "Cmc2_1", "property": "relaxed structure and formation energy", "method": {"name": "r²SCAN", "program": "dft", "known_error": "On compounds other than oxides and halides in our tests, it missed measured formation enthalpies by 0.06 eV per atom and volumes by 1.6% on average. Its competing phases and elements may have used any of our builds. Put on one zero, their energies agreed within 0.13 meV per atom in nine of ten, but about one magnetic run in fifty ended in another state."}, "notes": ["A learned potential took the relaxation's first steps, and DFT finished it. No distortion of lower symmetry was looked for, except any that an order of spins or orbitals brings, so the crystal may be unstable against one.", "The hull is built from a list of measured and predicted phases of these elements, in the same method. Most of those were relaxed by a learned potential and then loosely by DFT, which in a few left the potential's cell as it was.", "In our tests the cohesive energies of 22 transition metals missed by 0.4 eV per atom on average, and a compound carries its elements' errors in proportion.", "A label such as Ce1 counts that element's sites, in the structure's order.", "Our list of phases has no other structure of this formula, so none was compared.", "r²SCAN leaves the 4f electron of trivalent Ce at the Fermi level, which can make an insulator a metal. A partly filled 4f shell has several states in r²SCAN, and a calculation can end in one that is up to 0.1 eV per atom above the lowest.", "Beside the open 4f shell of trivalent Ce, Eu or Yb, the gap in r²SCAN usually opens at the 4f levels, and was 4 to 8 times too narrow in our tests on five oxides.", "r²SCAN can choose the wrong magnetic order, or give one to a crystal that really has none.", "The moment on Ce is the spin alone, without the orbital moment, which opposes the spin and is usually larger."], "caution": "Some of these results are doubtful; see the notes after them.", "values": {"formation_energy_eV_per_atom": -2.022, "energy_above_hull_meV_per_atom": 4, "cohesive_energy_eV_per_atom": 5.43, "band_gap_eV": 0.26, "gap_is_direct": true, "least_direct_gap_eV": 0.26, "density_g_per_cm3": 4.9, "volume_Å3_per_atom": 20.67, "magnetic_order": "ferrimagnetic", "kind_of_order_is_decided_in_this_method": false, "net_moment_μB_per_formula_unit": 1.0, "dimensions_of_bonding": 3, "is_polar": true, "nearest_neighbours_Å": {"Cu–S": 2.26, "Sc–S": 2.48, "Ce–S": 2.85}, "neighbours": {"Ce1 and Ce2": "8 S at 2.85 to 3.28 Å", "Cu": "4 S (1 at 2.26, 2 at 2.29 and 1 at 2.39 Å) and 2 Sc at 3.01 Å [CuS₄ tetrahedron, angles 92 to 116°]", "Sc": "6 S at 2.48 to 2.64 Å and 2 Cu at 3.01 Å [ScS₆ octahedron, angles 85 to 97°]", "S1": "2 Cu at 2.29 Å, 1 Sc at 2.48 Å and 2 Ce at 3.04 and 3.28 Å", "S2": "2 Sc at 2.64 Å (95° apart) and 3 Ce (2 at 2.94 and 1 at 2.97 Å)", "S3": "1 Cu at 2.39 Å, 2 Sc at 2.63 Å and 3 Ce at 3.08 Å", "S4": "1 Sc at 2.62 Å and 4 Ce (2 at 2.95 and 2 at 2.98 Å)", "S5": "1 Cu at 2.26 Å and 4 Ce (2 at 2.85 and 2 at 2.89 Å)"}, "shortest_distances_of_other_pairs_Å": {"Ce–Sc": 3.64, "Ce–Cu": 3.69, "Ce–Ce": 3.88, "Cu–Cu": 3.88, "Sc–Sc": 3.88}, "lowest_mixture_of_other_formulas": [{"formula": "CeScS3", "space_group": "Cmcm", "share_of_atoms": 0.556, "formation_energy_eV_per_atom": -2.33, "structure_is_by_analogy": true}, {"formula": "CeCuS2", "space_group": "Pnma", "share_of_atoms": 0.444, "formation_energy_eV_per_atom": -1.645, "structure_is_from": "Alexandria"}], "energy_above_that_mixture_meV_per_atom": 4}, "structure": {"cell": {"a": 3.883, "b": 16.552, "c": 11.576}, "sites": [["Ce", "4a", 0, 0.111, 0], ["Ce", "4a", 0, 0.1261, 0.3761], ["Cu", "4a", 0, 0.4387, 0.2382], ["Sc", "4a", 0, 0.1934, 0.6757], ["S", "4a", 0, 0.0464, 0.6351], ["S", "4a", 0, 0.2897, 0.0236], ["S", "4a", 0, 0.3089, 0.3284], ["S", "4a", 0, 0.3517, 0.684], ["S", "4a", 0, 0.4977, 0.911]], "relaxed_in": "r²SCAN", "before_relaxation": {"source": "a calculated one from the Alexandria database", "space_group": "Cmc2_1", "cell": {"a": 3.849, "b": 16.423, "c": 11.499}, "sites": [["Ce", "4a", 0, 0.1125, 0], ["Ce", "4a", 0, 0.1257, 0.3749], ["Cu", "4a", 0, 0.4397, 0.2411], ["Sc", "4a", 0, 0.1933, 0.676], ["S", "4a", 0, 0.0439, 0.6355], ["S", "4a", 0, 0.2914, 0.0222], ["S", "4a", 0, 0.3086, 0.3318], ["S", "4a", 0, 0.3524, 0.6841], ["S", "4a", 0, 0.4969, 0.9159]]}}, "notes_on_the_results": {"notes": ["Through its 8 S, Ce1 shares faces with 3 Ce, edges with 3 Ce, 2 Cu and 3 Sc, and corners with 4 Ce, 2 Cu and 3 Sc. Through its 8 S, Ce2 shares faces with 3 Ce and 1 Sc, edges with 3 Ce and 2 Sc, and corners with 4 Ce, 5 Cu and 2 Sc. Through its 4 S, Cu shares edges with 2 Ce and 2 Sc, and corners with 7 Ce and 2 Cu (Cu–S–Cu 116°). Through its 6 S, Sc shares a face with 1 Ce, edges with 5 Ce, 2 Cu and 2 Sc, and corners with 5 Ce.", "The formation energy is relative to fcc Ce, fcc Cu, hcp Sc (ferromagnetic in r²SCAN, unlike the real metal; the moments lower that metal by about 40 meV per Sc atom) and orthorhombic S₈.", "The CeCuS₂ in the mixture lies 8 meV per atom below a measured form, which is in space group P2_1/c (COD 7222562).", "The magnetic order is undecided, since the lowest states are too close to rank with confidence.", "A distortion to a lower symmetry shifts atoms by up to 0.01 Å, which is averaged out in the structure that is given.", "The band gap is direct, at the zone-boundary point k = (0, 1, 0). Both edges of the gap belong to the majority spin. Here k is in the reciprocal axes of the conventional cell."]}, "run_times": {"relaxation_and_ground_state": ["The learned potential PET-MAD, first guess at the structure, which DFT may not use (18 atoms): 11 s on 4 vCPUs (AMD EPYC).", "r²SCAN single point (18 atoms, 24 k-points, spin-polarised): 6.9 min on 4 vCPUs (Intel Xeon).", "r²SCAN single point, 19 runs (spin-polarised): from 2.3 min (18 atoms, 120 k-points, light settings) to 18 min (36 atoms, 72 k-points, light settings) on 16 vCPUs, summing to 2.4 h.", "r²SCAN single point (36 atoms, 60 k-points, spin-polarised): 13 min on 32 vCPUs (AMD EPYC).", "r²SCAN relaxation, 3 runs (spin-polarised): from 11 min (18 atoms, 120 k-points, 8 steps) to 61 min (36 atoms, 36 k-points, 8 steps) on 16 vCPUs (Intel Xeon), summing to 92 min.", "r²SCAN relaxation (36 atoms, 36 k-points, spin-polarised, 5 steps): 45 min on 32 vCPUs (Intel Xeon).", "r²SCAN single point (18 atoms, 120 k-points, light settings): 19 s on 4 vCPUs (AMD EPYC).", "r²SCAN single point, 5 runs (spin-polarised): from 2.2 min (18 atoms, 120 k-points) to 3.8 min (36 atoms, 60 k-points) on 16 vCPUs (Intel Xeon), summing to 15 min.", "r²SCAN relaxation, with its SCF unconverged (36 atoms, 36 k-points, spin-polarised): 14 min on 16 vCPUs (Intel Xeon).", "r²SCAN single point with band energies, 2 runs (18 atoms, 120 k-points, spin-polarised): 1.7 min (bands at 8 k-points) and 4.8 min (bands at 200 k-points) on 16 vCPUs (Intel Xeon).", "Together these used 104 vCPU-hours."]}}